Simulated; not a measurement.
{"formula": "Sr2NiRhO6", "space_group": "P2_1/c", "property": "altermagnetism and spin splitting", "method": {"name": "r²SCAN+U (U = 2.4 eV on Ni)", "program": "dft", "known_error": "Its classing of a given order agreed with a second analysis for all 137 antiferromagnets in our tests, so it is as sure as the calculated order and structure."}, "notes": ["These values belong to the calculated collinear order, which may well not be the real one, and another order would have others.", "The remaining notes are on the crystal's structure and ground state.", "r²SCAN+U can choose the wrong magnetic order, or give one to a crystal that really has none."], "caution": "The crystal's structure or ground state is in some doubt; see the notes after the results.", "structure": {"cell": {"a": 5.553, "b": 5.524, "c": 9.6, "beta": 125.27}, "sites": [["Sr", "4e", 0.2522, 0.0183, 0.7498], ["Ni", "2a", 0, 0, 0], ["Rh", "2d", 0.5, 0, 0.5], ["O", "4e", 0.2106, 0.0028, 0.2565], ["O", "4e", 0.2566, 0.7187, 0.0247], ["O", "4e", 0.3067, 0.2298, 0.0238]], "relaxed_in": "r²SCAN+U (U = 2.4 eV on Ni)", "starting_structure": "a calculated one from the Alexandria database"}, "values": {"is_altermagnet": false, "largest_spin_moment_within_a_sphere_μB": 1.66, "best_other_order_less_best_altermagnet_meV_per_magnetic_atom": -13}, "ground_state": {"method": "r²SCAN+U", "program": "dft", "energy_above_hull_meV_per_atom": 0, "magnetic_order": "antiferromagnetic"}, "notes_on_the_results": {"notes": ["In the calculated order, spins are opposed in 1/3 of the Ni–Rh pairs at 3.92 Å and in half of the Ni–Ni pairs at 5.54 Å. The real crystal's pattern can be another.", "It isn't an altermagnet, since a translation takes one spin's atoms to the other's, which makes the two spins' bands the same at every k-point. Of the orders that were searched, the best altermagnet lies 13 meV per Ni or Rh atom higher. That compares the best order of each sort on the structure and k-points of the search's rougher runs, and so leaves out what each gains by relaxing.", "The remaining notes are on the crystal's structure and ground state.", "In its magnetic order, a distortion shifts atoms by up to 0.02 Å, which is averaged out in the structure that is given.", "The crystal has moments on Rh, which has no U, and in our tests on such compounds the gap in r²SCAN+U was typically a third of HSE06's.", "The ground state leaves out spin–orbit coupling, which is strong on Rh, and can change or remove the moments, and with them the order and any gap."]}}